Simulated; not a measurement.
{"defect": "a vacancy of O", "place": "8.4 Å from the electrode's outer plane at interface 1, in the monoclinic HfO₂", "stack": "monoclinic HfO₂(001) between TiN(111) electrodes", "series": ["A vacancy of O (3-fold in the interior), in a stack of monoclinic HfO₂(001) between TiN(111) electrodes, by its depth", "A vacancy of O in the middle of the oxide, for monoclinic HfO₂ between electrodes, by the electrode"], "model": "The clean cell has 356 atoms and an area of 159 Å², with sides of 15.3 and 10.4 Å. It repeats the electrode and the oxide with no vacuum, so it's a shorted capacitor with two interfaces, whose outer planes of metal are 18.3 Å apart. The electrode is 7 atomic planes of rock-salt TiN(111), ending in Ti. It's strained by +2.5% and 0.0% in the plane, to fit the oxide, which has r²SCAN's lattice. The oxide has its exact formula, with no further oxygen for the electrode. From interface 1 to 2, its planes of 12 cations have 12, 24, 24, 24, 24, 24 and 12 O atoms before, between and after them. The learned potential PET-MAD annealed its faces from 2200 K, with springs that kept the electrode whole and the layers from mixing. r²SCAN took the lowest of 3 such stacks, tried 28 local disturbances on it (none of the last round lowered it by over 0.06 eV), and relaxed its atoms and period. It is one model, and a real interface has many structures.", "method": "Plane-wave PAW DFT, with waves that fade out about a cutoff of 510 eV and end at 561, a shifted 2×2×1 k-mesh and 0.2 eV of Gaussian smearing, extrapolated to none. The meta-GGA r²SCAN and the screened hybrid HSE06 each relaxed all the atoms, and the meta-GGA LAK is a single point on r²SCAN's structures. Each functional's last run had a search for lower electronic states, and a free spin unless a note says otherwise. A hybrid gives the oxide the widest gap of these, and is the least suited to the metal. The learned potential PET-MAD relaxed 9 starts at this site. r²SCAN relaxed 2 of the resulting forms and the unrelaxed site, and then the lowest with its ions moved as for a higher and a lower charge. HSE06 began from r²SCAN's lowest, from any near rival of another charge, from the unrelaxed site, and with those moves if a level lay near the Fermi level. Before r²SCAN's lowest form was chosen, another learned potential relaxed 64 distortions of the best so far, which gave no new form to try. The lattice is the clean stack's. Every formation energy includes r²SCAN's step to a 4×4×1 mesh, which is +0.00 eV. The oxide's band edges are its bulk's in the same functional, lined up by the potential at its inner atoms. The cell is neutral, so any charge on the defect comes from the electrodes, whose Fermi level sets it. Every value is for this cell's 6.3 × 10¹³ defects per cm², with no correction to a lone defect. Inside the oxide that density favours smaller charges, lowers a positive defect's levels and raises a negative one's. No value has vibrations or temperature.", "known_errors": "Against 10 measured barriers for electrons, in stacks with stoichiometric interfaces, HSE06 was 1.34 eV off on average (42% of their size), mostly too low. That failed our check, as it did no better between like cases than predicting no change. Against 8 measured barriers for electrons, in stacks with oxidised interfaces, HSE06 was 0.80 eV off on average (25% of their size), mostly too low. That failed our check, as it did no better between like cases than predicting no change. A defect's shift of the barrier had the measured sign in 9 of 9 cases in HSE06, as a median over sites, though 7 of those medians were under 0.1 eV. No formation energy or size of a shift was checked. Where this model's barriers differ from a real gate's, a defect inside the oxide can take another charge there, and its energy differs by about its charge times that. In r²SCAN, doubling the cell's area (at one k-point) lowered the formation energies of charged defects inside the oxide by 0.07 to 0.21 eV in HfO₂ (four cases, averaging 3.5% of their mean size) and by 0.4 to 0.5 eV in SiO₂ (three, 23%). It moved two in amorphous Al₂O₃ by −0.1 and +0.7 eV, the second of which had rebuilt the small cell's glass, and two at an interface by up to 0.06 eV. A harder search, from other random starts, agreed within 0.02 eV in 22 of 23 sampled cases, and lowered one O vacancy in a glass by 1.4 eV (23%). Both used only PET-MAD. Further starts from another learned potential lowered 5 of 50 cases by over 0.1 eV, by a median of 0.4 eV (19%) and up to 4.8, and the method says whether this case had those. No search annealed, so a lower form can still be missed, above all in a glass.", "notes": ["HSE06 gave no result. It ran out of memory or crashed, on the largest machine too."], "conventions": "A formation energy exchanges atoms with O₂ molecules. Edges and peaks count from the Fermi level, and the near atoms' places from the defect, with z rising through the oxide from interface 1 to 2. The barrier runs from the Fermi level to the oxide's conduction edge, and HSE06's is for its own relaxed stack. The bands' shift fades towards a far electrode because the two are shorted. A peak is one in the density of Kohn–Sham states on the oxide's atoms near the defect, between −5 and +2.8 eV, and isn't a charge transition level. An orbital of both spins that lay wholly on those atoms would count as two states. The defect's charge state counts from the clean site, and is inferred from the count of electrons, the spin and the electrode's gain of Bader electrons, where those agree. Other charge states are given if they were found within 0.7 eV in r²SCAN, or 0.35 in HSE06. The electrode's gain is a tenth to four fifths of the charge, since the oxide's polarisation offsets part of it, and its outer layer can take part. The energy of moving this site's O atom elsewhere is the vacancy's formation energy plus that of the O in its new place, in a separate cell with r²SCAN's structure, so the two don't interact. A negative scavenging energy means that the electrode's interior would take it. An O that is added at the interface often takes another's site and pushes that one along it or into the oxide, so its energy depends on this model's structure.", "the_site_in_the_clean_stack_in_r²SCAN": [{"atom": "O240", "bonds_angstrom": ["Hf 2.03", "Hf 2.05", "Hf 2.13"], "bader_charge": -1.34}], "formation_energy_eV": {"LAK": 6.67, "r²SCAN": 6.77}, "inferred_charge_state": {"LAK": "0", "r²SCAN": "0"}, "scavenging_energies_eV": {"on an inner site of the electrode's N, which is pushed towards the interface or into it": {"LAK": 6.79, "r²SCAN": 6.7}, "in a vacancy of N that the electrode already has": {"LAK": 1.97, "r²SCAN": 1.93}}, "moving_its_O_to_the_nearer_interface_eV": {"LAK": 1.51, "r²SCAN": 1.43}, "electron_barrier_of_the_clean_interface_eV": {"LAK": 0.58, "r²SCAN": 0.5}, "agreement_of_the_functionals": {"formation_energy": "the same sign in all, with a spread of 0.10 eV, or 1% of its mean size"}, "relaxed_structure": {"r²SCAN": {"bonds_angstrom": {"Hf228": {"O222": 2.05, "O204": 2.09, "O216": 2.15, "O246": 2.15, "O252": 2.17, "O210": 2.37}, "Hf231": {"O221": 2.01, "O257": 2.11, "O214": 2.12, "O243": 2.14, "O250": 2.26, "O207": 2.38}, "Hf264": {"O276": 2.03, "O257": 2.03, "O252": 2.13, "O281": 2.15, "O288": 2.26, "O245": 2.28}}, "distances_across_the_vacancy_angstrom": {"Hf231–Hf264": {"now": 3.28, "clean": 3.32}, "Hf228–Hf264": {"now": 3.31, "clean": 3.4}, "Hf228–Hf231": {"now": 3.77, "clean": 3.9}}, "largest_move_of_a_host_atom_angstrom": {"within 5 Å": 0.18, "beyond": 0.1}, "near_atoms_angstrom": {"Hf228": [-1.14, 1.42, -0.66], "Hf231": [1.67, -1.08, -0.31], "Hf264": [-0.74, -0.65, 1.88], "O252": [-2.27, 0.45, 0.9], "O257": [0.96, -1.71, 1.57], "O204": [-0.33, 0.69, -2.45], "O276": [0.4, 0.88, 2.56], "O222": [0.55, 2.55, -0.98], "O221": [0.5, -2.54, -1.05], "O214": [2.39, 0.34, -1.7], "O245": [-1.86, -2.21, 0.65], "O250": [2.8, 0.46, 0.9], "O216": [-2.73, 0.39, -1.68], "O246": [-1.84, 2.97, 0.66], "Hf233": [-3.42, -1.1, -0.33], "Hf268": [2.14, 1.94, 2.31], "Hf192": [-1.59, -0.66, -3.29], "O243": [3.24, -2.2, 0.61], "O288": [-1.9, 0.39, 3.52], "O207": [2.83, -2.2, -2.06], "O281": [-1.44, -2.16, 3.25], "O210": [-2.31, 3.03, -1.96]}}}, "electrons": {"LAK": {"oxide_edges_nearest_the_defect_in_the_clean_stack_eV": {"valence": -4.01, "conduction": 0.79}, "those_edges_as_the_layer_of_defects_shifts_them_eV": {"valence": -4.01, "conduction": 0.79}, "peaks_that_it_adds_in_that_gap": [{"eV": -1.11, "state": "filled", "states_on_the_near_atoms": 1.8, "mostly_on": ["Hf228", "Hf231", "Hf264"]}], "bader_electrons_gained_by_the_electrode": 0.01, "bader_charges": {"Hf228": 2.29, "Hf231": 2.42, "Hf264": 2.33}, "their_changes_from_the_clean_stack": {"Hf228": -0.49, "Hf231": -0.35, "Hf264": -0.44}, "spin_on_the_near_atoms_muB": 0.0, "shift_of_the_oxide's_bands_eV_by_distance_from_that_interface": {"4 Å": 0.0, "6 Å": 0.0, "9 Å": 0.0, "12 Å": 0.0, "15 Å": 0.0}}, "r²SCAN": {"oxide_edges_nearest_the_defect_in_the_clean_stack_eV": {"valence": -3.89, "conduction": 0.69}, "those_edges_as_the_layer_of_defects_shifts_them_eV": {"valence": -3.89, "conduction": 0.69}, "peaks_that_it_adds_in_that_gap": [{"eV": -0.97, "state": "filled", "states_on_the_near_atoms": 1.8, "mostly_on": ["Hf228", "Hf231", "Hf264"]}], "bader_electrons_gained_by_the_electrode": 0.01, "bader_charges": {"Hf228": 2.26, "Hf231": 2.37, "Hf264": 2.3}, "their_changes_from_the_clean_stack": {"Hf228": -0.46, "Hf231": -0.35, "Hf264": -0.42}, "spin_on_the_near_atoms_muB": 0.0, "shift_of_the_oxide's_bands_eV_by_distance_from_that_interface": {"4 Å": 0.0, "6 Å": 0.0, "9 Å": 0.0, "12 Å": 0.0, "15 Å": 0.0}}}, "run_times": ["search of the defect's forms with the learned potential PET-MAD, 5 runs (355 to 357 atoms): 167 to 572 s each on 16 vCPUs (AMD EPYC, Intel Xeon).", "relaxation with r²SCAN, 22 runs (355 to 357 atoms): 173 to 5,204 s each on 32 vCPUs (AMD EPYC, Intel Xeon).", "single point with r²SCAN, 6 runs (355 to 357 atoms): 1,857 to 3,921 s each on 32 vCPUs (AMD EPYC, Intel Xeon).", "run in the DFT code that needed a larger machine (355 atoms): 3,778 s on 32 vCPUs (AMD EPYC).", "relaxation with r²SCAN (355 atoms): 111 s on one H200.", "relaxations with a learned potential, and not DFT, 5 runs (355 to 357 atoms): 9 to 12 s each on one shared H100.", "single point with r²SCAN, 3 runs (356 to 357 atoms): 125 to 140 s each on one H200.", "single point with r²SCAN, 3 runs (355 to 357 atoms): 113 to 134 s each on one H100.", "single point with HSE06, 6 runs (355 to 357 atoms): 1,436 to 3,213 s each on one H200.", "relaxation with HSE06 (356 atoms): 470 s on one H200.", "relaxation with HSE06, 3 runs (355 atoms): 374 to 759 s each on one H100.", "single point with HSE06, with no result as it ran out of memory: 1,031 s on one H100.", "run in the DFT code that needed a larger machine, 2 runs (355 to 356 atoms): 721 to 6,425 s each on 60 vCPUs (AMD EPYC, Intel Xeon).", "single point with LAK, 6 runs (355 to 357 atoms): 3,056 to 11,128 s each on 32 vCPUs (AMD EPYC, Intel Xeon).", "survey of an interstitial's places with the learned potential PET-MAD, 2 runs (357 atoms): 228 to 488 s each on 16 vCPUs (AMD EPYC).", "single point with PBEsol, 5 runs (355 to 357 atoms): 675 to 1,166 s each on 32 vCPUs (AMD EPYC, Intel Xeon)."]}